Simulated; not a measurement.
{"material": "amorphous Si₇₄Ca₂₆ oxide", "family": "silicate glasses and oxynitrides", "design": {"base": "Si", "second": "Ca", "second_percent": 26, "third": null, "third_percent": 0, "fourth": null, "fourth_percent": 0, "nitrogen": 0}, "nominal_atomic_percent": {"Ca": 9.49, "O": 63.5, "Si": 27.01}, "method": "The learned potential PET-MAD-S 1.6 cooled 6 melts of about 100 atoms (starting temperature 4000 to 4300 K) at 87 to 94 K/ps, with its pressure corrected to DFT's, to 45% of their starting temperature, and then to 300 K in a few ps. r²SCAN+rVV10 then relaxed each glass's atoms and volume at 0 K. Springs kept the hot anions from pairing. So fast a quench leaves more disorder than a real glass has, and the composition may really crystallise or unmix. VASP then calculated the cells in r²SCAN+rVV10 at one k-point, without spin. A cell counts as relaxed if no force is over 0.15 eV/Å. A learned potential proposes how the ions follow a strain or a field, and directions in which it slides are pinned. That can leave one cell's modulus a fifth too high. The moduli are Voigt's averages, an upper bound. Neighbours are counted within 1.32 times the cation's usual distance to its three nearest anions, and their means are over the cations. The mean bond length averages each kind of bond's median. The formation energy is from the elements' crystals and molecules, whose runs had their own cutoff and k-meshes, with no correction. The electrons' responses are plain r²SCAN's. The spectrum is of independent electrons on a finer mesh, with the empty bands raised by HSE06's shift. Tauc's line is fitted where α is 30,000 to 200,000 per cm, and no gap is given where it ends well below the cells' lowest transitions. The index is at 633 nm, from ε∞ in a finite field, with that spectrum's dispersion.", "check_against_measurements": {"summary": "Against measurements on dense films and bulk glasses of oxides and oxynitrides, this method's mean error, and its root-mean-square error in a change, were: density 1% low and 5% (45 cases); Young's modulus 18% low and 21% (29 cases); index 1% high and 3% (34 cases); dielectric constant κ 3% low and 37% (76 cases); Tauc gap 13% low and 23% (31 cases, and 1 with no value). Over amorphous materials of all sorts, they were 1% high and 2% for 50 bond lengths, and 1% high and 13% for 53 coordination numbers. No formation energy or thermal conductivity was compared.", "properties": {"density": {"bar": "met", "least_change_taken_as_resolved": "12%"}, "Young's modulus": {"bar": "missed, with an error in a change of 21% (23% among films), against a bar of 11% and 64% for predicting no change", "least_change_taken_as_resolved": "26%"}, "refractive index": {"bar": "missed, with an error in a change of 4.1% among films, against a bar of 3.5% and 19% for predicting no change", "least_change_taken_as_resolved": "7%"}, "dielectric constant κ": {"bar": "missed, with an error in a change of 37% (45% among films), against a bar of 15% and 90% for predicting no change", "least_change_taken_as_resolved": "45%"}, "Tauc gap": {"bar": "missed, with an error in a change of 23%, against a bar of 9% and 39% for predicting no change", "least_change_taken_as_resolved": "26%"}, "mean bond length": {"bar": "missed, with an error in a change of 2.7% among films, against a bar of 2% and 22% for predicting no change", "least_change_taken_as_resolved": "4%"}, "mean coordination number": {"bar": "missed, with an error in a change of 13% (15% among films), against a bar of 10% and 69% for predicting no change", "least_change_taken_as_resolved": "17%"}}}, "density_g_per_cm3": {"mean": 2.568, "standard_error": 0.049, "cells": 6}, "youngs_modulus_gpa": {"mean": 71.161, "standard_error": 2.843, "cells": 6}, "refractive_index": {"mean": 1.552, "standard_error": 0.011, "cells": 4}, "static_dielectric_constant": {"mean": 5.758, "standard_error": 0.225, "cells": 4}, "tauc_gap_ev": {"mean": 6.554, "standard_error": 0.118, "cells": 4}, "mean_coordination": {"mean": 4.475, "standard_error": 0.047, "cells": 6}, "mean_bond_length_angstrom": {"mean": 1.874, "standard_error": 0.01, "cells": 6}, "formation_energy_ev_per_atom": {"mean": -3.075, "standard_error": 0.005, "cells": 6}, "reuss_lower_bound_on_youngs_modulus_gpa": 62.718, "neighbours": {"Ca": {"O": {"number": 5.719, "median_distance_angstrom": 2.369}}, "O": {"Ca": {"number": 0.856, "median_distance_angstrom": 2.369}, "Si": {"number": 1.717, "median_distance_angstrom": 1.627}}, "Si": {"O": {"number": 4.037, "median_distance_angstrom": 1.627}}}, "spectrum": {"note": "Near and below the gap it includes the defect states that so fast a quench leaves.", "photon_energy_ev": [5.6, 6.1, 6.6, 7.1, 7.6, 8.1, 8.6, 9.1, 9.6], "epsilon_2": [0.001, 0.012, 0.039, 0.093, 0.203, 0.371, 0.627, 1.071, 1.503]}, "notes_on_the_results": {"remarks": ["HSE06's highest filled and lowest empty levels at Γ, which may be a defect's, lie 5.78, 5.28, 5.40, 5.63 eV apart in the cells. It puts the six levels on each side of the gap 1.16 eV further apart, on average, than r²SCAN does.", "Tauc's line is fitted to the cells' mean r²SCAN spectrum of independent electrons, raised by that much, where α is 30,000 to 200,000 cm⁻¹. α first reaches 10,000 cm⁻¹ at 6.75 eV and 100,000 cm⁻¹ at 8.30 eV.", "The cells' own indices are 1.557, 1.550, 1.523, 1.576, and those cells' mean density is 2.518 g/cm³."]}, "run_times": ["melt and quench on the learned potential PET-MAD-S 1.6 (with VASP's single points, to correct its pressure), 6 runs (99 to 101 atoms): 3,902 to 8,091 s each on 4 vCPUs (AMD EPYC, Intel Xeon).", "r²SCAN+rVV10 relaxation in VASP, 6 runs (99 to 101 atoms): 287 to 1,727 s each on 16 vCPUs (AMD EPYC, Intel Xeon).", "r²SCAN response to a field in VASP, 4 runs (99 to 101 atoms): 1,372 to 2,010 s each on 16 vCPUs (AMD EPYC).", "r²SCAN+rVV10 force constants in VASP, 4 runs (99 to 101 atoms): 505 to 826 s each on 16 vCPUs (AMD EPYC).", "r²SCAN+rVV10 elastic constants in VASP, 6 runs (99 to 101 atoms): 787 to 1,549 s each on 16 vCPUs (AMD EPYC, Intel Xeon).", "HSE06 levels in VASP, 4 runs (99 to 101 atoms): 225 to 303 s each on 16 vCPUs (AMD EPYC, Intel Xeon).", "r²SCAN optical spectrum in VASP, 4 runs (99 to 101 atoms): 447 to 1,911 s each on 16 vCPUs (AMD EPYC, Intel Xeon).", "r²SCAN response to a field in VASP (again, by damped steps, as the Born charges had missed their sum rule), 2 runs (99 to 101 atoms): 1,971 to 1,992 s each on 16 vCPUs (AMD EPYC)."]}